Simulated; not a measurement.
{"formula": "UP2O8I", "space_group": "C2/m", "property": "refractive index and optical absorption", "method": {"name": "r²SCAN by independent particles, moved to HSE06's gap, without excitons, local fields, phonons or spin–orbit coupling", "program": "dft", "known_error": "We have no test on magnets, and in our tests on 54 other crystals with direct gaps over 1.2 eV, it missed the refractive index measured below the gap by 3% on average."}, "notes": ["Spin–orbit coupling, which is left out, splits a partly filled f shell, and may change the gap and this spectrum markedly.", "The onsets share the error of HSE06's gap. We have no test on such magnets, and in our tests on four magnetic dioxides of actinides HSE06 missed the measured gap by 0.3 eV on average.", "The remaining notes are on the crystal's structure and ground state.", "A partly filled 5f shell has several states in r²SCAN, and a calculation can end in one that is up to 0.1 eV per atom above the lowest, with another gap and another ranking of the magnetic orders.", "The ground state's moments on uranium are the spins alone, without the orbital moments that spin–orbit coupling brings. The real moments on uranium, and their order, may be quite different, or they may vanish.", "r²SCAN puts the filled 5f levels of uranium too high and the empty ones too low, so the real gap may be much wider than r²SCAN's, as it was by 1.5 to 2 eV in our tests of three dioxides.", "The ground state's two gaps alone don't show whether spin–orbit coupling has inverted the bands.", "With spin–orbit coupling a gap in r²SCAN is usually too narrow, unless the bands are inverted, so it needn't be nearer the real one than the gap without.", "r²SCAN can choose the wrong magnetic order, or give one to a crystal that really has none."], "caution": "Some of these results are doubtful; see the notes after them.", "values": {"refractive_index_at_long_wavelengths": 1.78, "electronic_permittivity": 3.16, "refractive_index_at_589_nm": 1.93, "refractive_index_at_589_nm_by_polarisation": {"at 34° from c": 1.8, "along b": 1.84, "at 49° from a": 2.12}, "birefringence_at_long_wavelengths": 0.193, "birefringence_at_589_nm": 0.32, "abbe_number": null, "onset_of_direct_absorption_at_1_per_μm_eV": 2.19, "onset_above_band_gap_eV": 0.16, "onset_of_direct_absorption_at_10_per_μm_eV": 2.62, "direct_absorption_at_589_nm_per_μm": 0.17, "efficiency_of_an_ideal_solar_cell_0.5_μm_thick_by_direct_absorption_percent": 16.3}, "structure": {"cell": {"a": 9.611, "b": 5.578, "c": 9.05, "beta": 105.43}, "sites": [["U", "2a", 0, 0, 0], ["P", "4i", 0.289, 0, 0.8005], ["O", "4i", 0.1702, 0, 0.8873], ["O", "4i", 0.2281, 0, 0.6291], ["O", "8j", 0.1149, 0.277, 0.1466], ["I", "2c", 0, 0, 0.5]], "relaxed_in": "r²SCAN", "starting_structure": "a calculated one from the Alexandria database"}, "ground_state": {"method": "r²SCAN", "program": "dft", "energy_above_hull_meV_per_atom": 4, "magnetic_order": "antiferromagnetic", "kind_of_order_is_decided_in_this_method": false}, "notes_on_the_results": {"notes": ["Every transition is moved up by 1.01 eV, which makes the least direct gap 2.03 eV, as in HSE06. That is also its band gap, to within 0.02 eV.", "The transition across r²SCAN's least direct gap is forbidden or nearly so: its Kane energy 2|p|²/m is under 0.01 eV. No transition at that point up to 3.0 eV higher has a mean Kane energy of 1 eV.", "Some polarisation reaches 1 per μm at 2.15 eV, and at 2.36 eV all of them do, a spread of 0.21 eV. The first polarisation lies at 48° from c and the last at 33° from a, 90° apart.", "Up to 9 eV, the mean ε₂, smoothed by 0.1 eV, has 6 peaks, of which the lowest in energy and the most prominent are 1.2 at 2.6 eV, 2.6 at 4.5 eV, 4.5 at 6.7 eV and 2.4 at 8.3 eV.", "Light of 589 nm lies above the direct gap, so the index there is the real part of a complex one, which we haven't tested and which can change fast with the wavelength. The mean index rises by 0.0747 from 656 to 486 nm, for an Abbe number of 12.4, which doesn't count, since the crystal absorbs at or near those wavelengths.", "Sunlight (AM1.5G) offers 14.0 mA/cm² above the band gap of 2.02 eV, of which a film 500 nm thick on a mirror, with no reflection at its front, absorbs 10.3. With only the radiative loss of a perfect absorber with that gap, a film's efficiency would be 16.3%.", "In a magnet one shift for all transitions is crude, and those within an ion's own shell, which colour many such crystals, are missing. Local fields, which are strong in a molecule or a molecular ion, would lower the index most along its bonds, and can halve the birefringence. With uranium, spin–orbit coupling could lower the edge by anything from almost nothing to about 1.2 eV, and no value from this spectrum is corrected for that. If p, d or f levels of uranium and I form a band edge, spin–orbit coupling mixes them, which can brighten a weak or forbidden transition, though not one that parity forbids, and can shrink the spread between polarisations. r²SCAN misplaces the f levels of uranium, so the transitions from or to them are unreliable.", "The remaining notes are on the crystal's structure and ground state.", "The magnetic order is undecided, since the lowest states are too close to rank with confidence.", "The gap depends on the order: in r²SCAN and on the same k-points, another state, with a net moment of 1.0 μB per formula unit, has a gap that is 0.06 eV narrower."]}, "run_times": {"this_property": ["HSE06 single point with band energies, 2 runs (24 atoms, 16 k-points, bands at 4 k-points, spin-polarised): 4.8 to 12 min each on 16 vCPUs.", "PBEsol+U single point, 2 runs (24 atoms, 6 k-points, spin-polarised): 38 to 50 s each on 4 vCPUs (Intel Xeon).", "PBEsol+U search for the lowest filling of the orbitals (24 atoms, 6 k-points, spin-polarised, light settings): 76 s on 4 vCPUs (Intel Xeon).", "r²SCAN single point with independent-particle optics, 2 runs (24 atoms, 96 k-points, spin-polarised): 3.6 min (1 k-point for the optics, 58 empty bands) and 35 min (115 empty bands, k·p interpolation between the k-points) on 16 vCPUs (Intel Xeon).", "Together these used 15 vCPU-hours."]}}